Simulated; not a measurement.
{"formula": "CsIO3", "space_group": "R3m", "property": "surface energy and band edges", "of": {"face": "(0 0 0 1)", "terminations": ["Cs, with 3 O at 0.37 Å beneath it as cut", "I, with 3 O at 0.84 Å beneath it as cut"]}, "method": {"name": "r²SCAN on a slab", "program": "dft"}, "notes": ["The cut breaks 15.8 Cs–O (3.23 to 3.47 Å) bonds per nm², for the two new faces together.", "The slab's two sides differ, so its energy and stress are their means, and any pair of numbers is in the order of the terminations.", "The slab is bare and stoichiometric. A learned potential (PET-OMat) chose its cut.", "The values leave out spin–orbit coupling.", "The remaining notes are on the crystal's structure and ground state.", "The gap in r²SCAN is typically 20 to 30% too narrow, by our tests.", "With spin–orbit coupling a gap in r²SCAN is usually too narrow, so it needn't be nearer the real one than the gap without."], "caution": "Some of these results are doubtful; see the notes after them.", "structure": {"cell": {"a": 6.632, "c": 8.122}, "sites": [["Cs", "3a", 0, 0, 0], ["I", "3a", 0, 0, 0.4823], ["O", "9b", 0.1399, 0.8601, 0.3787]], "relaxed_in": "r²SCAN", "starting_structure": "a calculated one from the Open Quantum Materials Database", "slab": {"atoms": 40, "thickness_A": 21.7, "surface_cell": {"a": 6.63, "b": 6.63, "gamma": 120.0}}}, "values": {"mean_surface_energy_J_per_m2": null, "ionisation_energy_eV": null, "electron_affinity_eV": null}, "ground_state": {"method": "r²SCAN", "program": "dft", "energy_above_hull_meV_per_atom": 0, "magnetic_order": "none"}, "notes_on_the_results": {"notes": ["Those differ slightly, which adds to the error of any difference between the runs, and can by itself fail a check.", "As cut, the slab has an electric field inside, from a polar cut or from charge that passes between its sides, and it wasn't relaxed. Another termination of this face needn't have one. Such a field tilts a slab's levels, and makes its energy depend on its thickness. So its figures are unreliable, and none is given as a value."], "on_the_method": {"known_error": "None applies, since it gives no value."}}, "run_times": {"this_property": ["The learned potential PET-OMat, first guess at the structure, which DFT may not use (5 atoms): 8 s on 4 vCPUs (AMD EPYC).", "The learned potential PET-OMat, screening and relaxations of candidate slabs, 5 runs (at most 128 atoms): from 44 s (1 face) to 6.6 min (12 faces) on 16 vCPUs (AMD EPYC), summing to 11 min.", "r²SCAN relaxation in a fixed cell, 2 runs (12 k-points, cell with vacuum, 5 steps): 29 s (25 atoms) and 33 s (35 atoms) on 16 vCPUs (Intel Xeon).", "r²SCAN single point, 13 runs: from 20 s (25 atoms, 20 k-points, cell with vacuum) to 7.7 min (80 atoms, 45 k-points, cell with vacuum) on 16 vCPUs (Intel Xeon), summing to 24 min.", "r²SCAN single point, 11 runs: from 10 s (5 atoms, 144 k-points) to 3.0 min (5 atoms, 1,944 k-points) on 4 vCPUs (Intel Xeon), summing to 9.3 min.", "r²SCAN single point with band energies (35 atoms, 20 k-points, bands at 29 k-points, cell with vacuum): 73 s on 16 vCPUs (Intel Xeon).", "r²SCAN single point with band energies, 2 runs (5 atoms, bands at 1 k-point): 6 s (54 k-points) and 8 s (80 k-points) on 4 vCPUs (Intel Xeon).", "HSE06 single point, 2 runs: 6 s (5 atoms, 54 k-points) and 26 s (25 atoms, 6 k-points, cell with vacuum) on 16 vCPUs (Intel Xeon).", "r²SCAN single point, 2 runs (25 atoms, cell with vacuum): 48 s (25 k-points) and 1.8 min (144 k-points) on 16 vCPUs (Intel Xeon).", "Together these used 12 vCPU-hours.", "These runs were for 7 cuts of its faces together."]}}